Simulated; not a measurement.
{"formula": "CaTiN2", "space_group": "P4/nmm", "property": "spin–orbit splittings at the band edges", "method": {"name": "r²SCAN with spin–orbit coupling", "program": "dft", "known_error": "In our tests on 11 semiconductors with no atom heavier than tellurium, r²SCAN's split-off energies were typically 5% under the measured ones (in Carrier and Wei, arXiv:cond-mat/0403409), while its gaps are usually too narrow, and its spin splittings have had only one test against measurement (Sakano et al., arXiv:1205.3005)."}, "notes": ["The bands, and so the gap, were made self-consistent with spin–orbit coupling, with no atom moved.", "The crystal has an inversion, which with time reversal keeps every level twofold, so no band's spins are split.", "The remaining notes are on the crystal's structure and ground state.", "A measured crystal that otherwise matches it is reported with a distortion to a lower symmetry, which the calculated one lacks.", "The gap in r²SCAN is typically 20 to 30% too narrow, by our tests."], "values": {"r²SCAN_gap_without_the_coupling_eV": 1.18, "r²SCAN_gap_with_the_coupling_eV": 1.16, "valence_top_at": "Γ", "conduction_bottom_at": "Γ", "valence_spin_splitting_meV": 0, "valence_spin_splitting_coefficient_α_eV_Å": 0, "conduction_spin_splitting_meV": 0, "conduction_spin_splitting_coefficient_α_eV_Å": 0}, "structure": {"origin_choice": 2, "cell": {"a": 3.779, "c": 7.528}, "sites": [["Ca", "2c", 0.25, 0.25, 0.3501], ["Ti", "2c", 0.25, 0.25, 0.9076], ["N", "2a", 0.75, 0.25, 0], ["N", "2c", 0.25, 0.25, 0.6638]], "relaxed_in": "r²SCAN", "starting_structure": "a calculated one from the Alexandria database"}, "ground_state": {"method": "r²SCAN", "program": "dft", "energy_above_hull_meV_per_atom": 0, "magnetic_order": "none"}, "notes_on_the_results": {"notes": ["Without the coupling, neither edge is a threefold level that lies clear of the other bands, so no split-off energy is given."]}, "run_times": {"this_property": ["r²SCAN+SOC single point with band energies (8 atoms, 100 k-points, with a search for the band edges over many further k-points): 8 s on 16 vCPUs (AMD EPYC)."]}}